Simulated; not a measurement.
{"formula": "Ba2V4Te3O18", "space_group": "C2/c", "property": "relaxed structure and ground state", "method": {"name": "PBE+U (U = 2.4 eV on V)", "program": "dft", "in_general": "The crystal is relaxed with density functional theory in a plane-wave PAW code, using PBE+U, with spin. That is PBE, a GGA functional, with Dudarev's U of 2.4 eV on V, 2.8 eV on Cr, 3.9 eV on Mn, 3.5 eV on Fe, 3.32 eV on Co, 6.2 eV on Ni, 4.38 eV on Mo and 6.2 eV on W. DFT starts from a learned potential's guess (PET-MAD or PET-OMat) where that lies near the starting structure, and from the starting structure too where the guess goes far. A few collinear magnetic orders are tried wherever a moment survives, and the relaxation keeps the starting symmetry unless such an order, or an order of the orbitals, lowers it. All this is at 0 K, for perfectly ordered crystals, without zero-point energy, spin–orbit coupling or long-range dispersion forces. Each U acts on the metal's d orbitals, made orthogonal to its neighbours' orbitals. The values are those that Wang et al. use (2021, Sci. Rep. 11, 15496), but we refitted V's, Cr's and Fe's to measured enthalpies, since theirs act on other orbitals and are too strong on these. With a U the d electrons can settle in several states. So where a magnetic ion's electrons have a choice of orbitals, or a magnet has little or no gap, the DFT code searches for the lowest state within the cell. Where its orbitals have less symmetry than the crystal, the atoms are free to follow.", "caveats": ["The reference energies of O₂, F₂, Cl₂ and each metal with a U, and most values of U, were fitted to measured formation enthalpies, which may have included this crystal's."]}, "values": {"volume_Å3_per_atom": 16.13, "density_g_per_cm3": 4.38, "formation_energy_eV_per_atom": -2.266, "band_gap_eV": 2.85, "least_direct_gap_eV": 2.91, "magnetic_order": "none"}, "structure": {"cell": {"a": 20.469, "b": 5.785, "c": 14.902, "beta": 99.23}, "sites": [["Ba", "8f", 0.1643, 0.0836, 0.2937], ["V", "8f", 0.0172, 0.1276, 0.102], ["V", "8f", 0.2276, 0.0415, 0.0914], ["Te", "4e", 0, 0.6581, 0.25], ["Te", "8f", 0.1133, 0.392, 0.9647], ["O", "8f", 0.0342, 0.1717, 0.987], ["O", "8f", 0.042, 0.1227, 0.6821], ["O", "8f", 0.0556, 0.2456, 0.3855], ["O", "8f", 0.0742, 0.3065, 0.1558], ["O", "8f", 0.0915, 0.2962, 0.8405], ["O", "8f", 0.1731, 0.1254, 0.9857], ["O", "8f", 0.194, 0.1644, 0.6451], ["O", "8f", 0.1936, 0.4313, 0.4258], ["O", "8f", 0.2353, 0.2672, 0.1617]], "relaxed_in": "PBE+U (U = 2.4 eV on V)", "starting_structure": "a measured one from the Crystallography Open Database", "before_relaxation": {"space_group": "C2/c", "cell": {"a": 19.81, "b": 5.619, "c": 14.817, "beta": 98.87}, "sites": [["Ba", "8f", 0.164, 0.0646, 0.2953], ["V", "8f", 0.0176, 0.0934, 0.1012], ["V", "8f", 0.2258, 0.0166, 0.0868], ["Te", "4e", 0, 0.6253, 0.25], ["Te", "8f", 0.1101, 0.3997, 0.9691], ["O", "8f", 0.0253, 0.1855, 0.9816], ["O", "8f", 0.0456, 0.155, 0.6861], ["O", "8f", 0.0528, 0.2106, 0.3734], ["O", "8f", 0.0802, 0.2718, 0.1486], ["O", "8f", 0.0906, 0.3262, 0.8438], ["O", "8f", 0.1667, 0.1241, 0.9864], ["O", "8f", 0.1944, 0.2002, 0.6409], ["O", "8f", 0.1944, 0.4144, 0.4371], ["O", "8f", 0.237, 0.2387, 0.1606]]}}, "measured": ["Measured at an unlisted temperature: a = 19.810 Å, b = 5.619 Å, c = 14.817 Å and β = 98.87° (Liang et al., Journal of Solid State Chemistry, 2017; COD 1560485). The relaxed volume is 6.9% larger. In the measured cell, the relaxed fractional coordinates put every atom within 0.27 Å of its measured place."], "notes_on_the_results": {"notes": ["Relaxed Ba₂V₄Te₃O₁₈: space group C2/c, 54 atoms in the primitive cell, 16.13 Å³ per atom, 4.38 g/cm³", "Neighbours: Ba has 10 O at 2.75 to 3.24 Å. V1 has 5 O (4 at 1.67 to 1.89 and 1 at 2.33 Å). V2 has 4 O at 1.65 to 1.84 Å [VO₄ tetrahedron, uneven bonds, angles 105 to 114°]. Te1 has 4 O (2 at 1.91 and 2 at 2.14 Å, the nearest two 97° apart). Te2 has 4 O at 1.91 to 2.13 Å. O1 has 2 V at 1.82 and 2.33 Å and 1 Te at 2.13 Å. O2, O6 and O8 have 1 V at 1.79 to 1.89 Å, 1 Te at 1.91 to 2.09 Å (V–O–Te 128 to 138°) and 1 Ba at 2.81 to 3.09 Å. O3 and O4 have 1 V at 1.67 to 1.68 Å and 1 Ba at 2.84 to 2.95 Å. O5 has 2 Te at 1.91 and 2.14 Å (128° apart) and 1 Ba at 2.80 Å. O7 has 1 V at 1.65 Å and 2 Ba at 2.79 and 3.24 Å. O9 has 1 V at 1.67 Å and 2 Ba at 2.75 and 2.83 Å. The shortest V–V distance is 3.35 Å and Ba–V 3.48 Å.", "DFT ends in this structure both from the starting structure and from a learned potential's guess.", "Formation energy: −2.266 eV per atom, from bcc Ba (space group Im-3m), V's fitted energy, trigonal Te (space group P3_121) and O₂'s fitted energy.", "Magnetism: no moments survive from a start with parallel spins.", "Occupations of the d shells' natural orbitals, out of 1 for each spin, with U = 2.4 eV on V: V1, 0.38, 0.36, 0.31, 0.30, 0.28 in both spins; V2, 0.38, 0.36, 0.32, 0.30, 0.29 in both spins.", "Band gap (PBE+U): 2.85 eV, indirect, from the zone-boundary point k = (1, 0, 0) to a point near k = (0, 0.15, 0). The least direct gap is 2.91 eV, at a point near k = (1, 0.13, 0). Here k is in the reciprocal axes of the conventional cell."]}, "run_times": {"this_calculation": ["The learned potential PET-OMat, first guess at the structure, which DFT may not use (54 atoms): 11 s on 4 vCPUs (Intel Xeon).", "PBE+U single point, 3 runs (54 atoms): from 15 s to 27 s (both of those: 15 k-points, spin-polarised) on 16 vCPUs, summing to 67 s.", "PBE+U relaxation, 3 runs (54 atoms): from 28 s (10 k-points, 10 steps) to 52 s (15 k-points, 13 steps) on 16 vCPUs (Intel Xeon), summing to 2.1 min.", "PBE+U single point with band energies, 3 runs (54 atoms, 60 k-points): from 37 s (bands at 30 k-points) to 47 s (bands at 61 k-points) on 16 vCPUs, summing to 2.1 min.", "Together these used 86 vCPU-minutes."]}}